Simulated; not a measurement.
{"material": "amorphous SiO₂/largely crystalline HfO₂ with an oxide layer of 75% Sm and 25% Rb", "family": "dipole layers between amorphous silica and largely crystalline hafnia", "design": {"dopant": "Rb", "codopant": "Sm", "share": 75}, "added_cations_1e14_per_cm2": {"Rb": 1.81, "Sm": 5.44}, "method": "Learned potentials made this structure. NEP89 quenched the two films, and PET-MAD relaxed them, and then, with every mass set to 25 u, melted the middle of the stack at 5000 K, held it at 3200 K for 4.5 ps, cooled it to 1400 K in 9 ps and then to 100 K, and relaxed it. r²SCAN in our DFT code at 500 eV (PAW, Γ point, dipole correction) then relaxed it for up to 12 steps, towards 0.12 eV/Å. Atoms tagged 0 stayed where the potentials put them, and those tagged 2 moved as one body. The undoped stacks' and crystalline oxides' values were calculated beforehand in our DFT code, with the same PAW files. A threshold shift is the vacuum step of a blank, which is the same stack with a layer of HfO₂, less this stack's. The learned potential is poor for open 4f shells, so it melted Y in place of Sm, and only the DFT relaxation tells the two apart. There Sm is trivalent, with its 4f electrons held in the core, so their levels are left out of the gap.", "check_against_measurements": "This method missed its check: for six elements, differences between mean shifts were 0.32 V off, where 0.25 was allowed and predicting no change gives 0.44. That supports a large change's direction, and not its size. The other quantities are unchecked. No measured shift was compared for Rb. No measured shift was compared for Sm.", "limits": "There is no silicon channel, gate metal or fixed charge, and the layer was put at the interface by hand. The potentials have no explicit long-range electrostatics. PET-MAD's energies favour large dipoles more than r²SCAN's do, so it probably exaggerates differences between layers. The slab's free faces can set its gap. The melt's height is fixed by an assumed volume for each oxide, which the added thickness mostly repeats.", "note": "This is one small glass. Its step scatters from glass to glass by 0.6 to 1.2 V, depending on the layer, so only the mean of many is a prediction. A state's shares are as our DFT code divides it among the atoms, and another division would give other shares.", "caution": "Some of these results are doubtful; see the notes after them.", "zero_of_the_shifts": "The blank only adds HfO₂ to HfO₂, which should shift nothing, yet its vacuum step lies 0.26 ± 0.05 V from that of the stack with no layer, for an unknown cause. So the zero of these shifts is unsure by about that much, and those from the blank were mostly more negative than the measured ones.", "threshold_shift_of_all_cells_V": {"mean": -0.799, "standard_error": 0.088, "cells": 126, "mean_from_the_stack_with_no_layer": -0.53}, "r2SCAN": {"vacuum_step_hafnia_less_silica_eV": 0.039, "slab_gap_eV": 4.149, "highest_filled_state_shares": {"O": 0.95, "Si": 0.0, "Hf": 0.05, "Sm": 0.0, "Rb": 0.0}, "lowest_empty_state_shares": {"O": 0.71, "Si": 0.24, "Hf": 0.01, "Sm": 0.02, "Rb": 0.03}, "threshold_shift_V": -1.699, "largest_force_left_eV_per_angstrom": 0.152, "dopants": {"Rb": {"effective_coordination_number": 7.6, "oxygen_bond_angstrom": 3.123, "share_of_its_oxygens_on_Si": 0.89, "share_of_its_oxygens_on_Hf": 0.32}, "Sm": {"effective_coordination_number": 5.68, "oxygen_bond_angstrom": 2.38, "share_of_its_oxygens_on_Si": 0.33, "share_of_its_oxygens_on_Hf": 0.85}}, "Si_O_Si_bridges": 42, "oxygens_on_one_Si": 12, "O_O_bonds": 0}, "structure_from_the_learned_potentials": {"cell_angstrom": [10.5, 10.5, 29.0], "elements": "O O O O O O Si O O O O Si O Si O O O O O O Si Si O O O Si O O Si Si O O Si O O O Si Si O O O Si O Si O Si O O O O O Si Si Si O O Si Si O Si O Si O Si O O O Si O O O Si O Hf Hf O O Hf O Hf Hf O O Hf O O Hf O O O O O Hf Hf Hf O O O O O O Hf O Hf O O O Hf O Hf O Hf Hf Hf O O Hf O O O O O O Hf O O O O O O O O Hf O O O Hf Hf O O Hf Hf O O O O O Sm O Rb O Sm O O Rb Sm O O Sm Sm Sm O", "tags": "011100101001001010101011100101000010110010110100011001110010010011011101122211221122222221111111222122221222111221111121211112221121122121222111111111111111111111", "positions_angstrom": [[5.513, 0.102, 5.334], [9.514, 0.703, 9.584], [1.621, 2.818, 13.961], [6.174, 7.09, 10.302], [1.048, 9.253, 6.098], [4.401, 6.578, 8.222], [4.34, 3.328, 9.461], [0.268, 1.223, 5.293], [3.97, 3.701, 13.073], [9.171, 1.807, 7.279], [7.974, 6.078, 5.165], [3.213, 2.4, 13.72], [6.774, 4.021, 6.143], [9.333, 6.546, 7.907], [3.827, 1.938, 15.102], [2.059, 8.61, 8.411], [8.913, 8.919, 10.796], [5.366, 3.629, 8.225], [9.48, 6.721, 9.481], [2.837, 3.448, 8.785], [5.09, 7.658, 9.231], [8.251, 4.642, 5.944], [4.797, 4.327, 10.644], [7.564, 6.8, 12.772], [9.028, 6.982, 19.27], [6.03, 10.327, 8.348], [4.247, 4.987, 6.18], [6.861, 0.065, 9.76], [10.263, 1.562, 8.432], [2.376, 8.845, 9.944], [8.074, 7.434, 7.352], [4.642, 2.486, 5.926], [9.298, 1.867, 5.659], [9.106, 3.44, 5.222], [5.907, 8.722, 12.414], [2.879, 0.58, 5.833], [7.174, 9.216, 16.438], [0.336, 5.209, 12.064], [4.71, 0.629, 7.808], [7.489, 8.835, 5.238], [0.618, 2.604, 19.113], [4.408, 0.924, 6.218], [1.039, 8.27, 10.659], [3.044, 1.264, 11.034], [7.22, 0.104, 7.295], [5.098, 4.527, 12.269], [5.75, 8.758, 8.111], [9.016, 5.047, 7.333], [2.831, 7.26, 6.277], [1.803, 2.309, 10.891], [2.554, 10.359, 10.441], [1.318, 0.357, 6.214], [1.547, 7.996, 7.004], [1.505, 3.475, 9.805], [4.98, 6.145, 12.478], [1.037, 4.804, 10.591], [7.268, 7.373, 5.918], [4.265, 6.544, 6.6], [8.285, 0.604, 11.983], [5.257, 3.793, 6.612], [1.049, 0.831, 7.75], [6.175, 7.201, 12.01], [5.643, 7.14, 5.958], [7.098, 10.354, 5.683], [4.317, 1.858, 10.196], [3.848, 8.194, 10.174], [0.276, 7.023, 7.286], [8.358, 10.492, 10.506], [6.606, 4.08, 12.649], [0.195, 3.016, 8.971], [8.124, 0.929, 5.021], [10.008, 7.695, 10.692], [3.148, 2.102, 18.57], [0.449, 1.926, 23.548], [0.449, 7.181, 23.546], [5.702, 3.079, 23.97], [0.738, 10.355, 18.066], [2.106, 3.848, 18.486], [9.203, 8.331, 23.971], [9.2, 9.766, 22.443], [0.242, 0.765, 19.768], [9.158, 10.109, 20.354], [2.194, 8.329, 23.973], [7.449, 7.182, 23.552], [7.448, 0.677, 21.962], [3.948, 0.677, 21.96], [2.199, 4.515, 22.45], [5.7, 8.33, 23.979], [9.2, 5.888, 23.92], [5.811, 1.775, 19.704], [3.84, 10.027, 18.202], [1.551, 7.605, 19.836], [5.378, 8.666, 18.557], [2.035, 8.734, 18.356], [7.411, 0.62, 19.681], [10.474, 1.332, 16.034], [7.452, 3.403, 22.155], [3.949, 5.928, 21.965], [0.452, 5.92, 21.967], [5.631, 9.773, 20.266], [0.451, 3.394, 22.158], [3.948, 7.179, 23.551], [5.696, 0.639, 23.917], [2.198, 9.764, 22.441], [9.699, 4.15, 12.553], [0.449, 8.644, 22.148], [2.202, 5.886, 23.921], [5.701, 4.519, 22.446], [9.835, 10.035, 14.153], [4.063, 0.847, 19.797], [6.738, 5.446, 15.305], [5.699, 9.767, 22.447], [9.203, 4.517, 22.449], [7.574, 5.525, 19.686], [5.719, 4.679, 20.347], [1.551, 3.457, 16.582], [1.49, 4.808, 14.967], [8.796, 1.634, 18.742], [2.197, 3.076, 23.978], [1.527, 5.475, 13.086], [3.95, 3.402, 22.16], [0.694, 7.944, 17.072], [9.244, 4.659, 20.422], [4.194, 5.878, 19.802], [10.068, 5.387, 15.302], [9.198, 0.636, 23.915], [3.95, 8.65, 22.162], [0.448, 0.67, 21.963], [0.451, 5.19, 18.174], [8.686, 8.605, 16.391], [7.448, 5.929, 21.967], [6.91, 9.997, 15.095], [0.052, 9.766, 16.028], [9.2, 3.078, 23.975], [5.697, 5.888, 23.919], [6.004, 6.971, 19.426], [7.45, 1.933, 23.544], [0.229, 6.136, 19.919], [7.448, 8.651, 22.16], [2.198, 0.634, 23.914], [3.948, 1.929, 23.546], [7.992, 4.773, 14.004], [2.136, 10.289, 20.249], [8.046, 4.828, 17.896], [8.599, 3.094, 14.944], [3.309, 1.16, 12.617], [3.755, 7.429, 18.322], [9.937, 1.8, 13.902], [1.978, 9.855, 15.702], [3.257, 8.48, 13.602], [3.07, 5.832, 15.454], [2.409, 1.293, 16.544], [6.039, 8.017, 16.698], [2.271, 4.9, 20.273], [7.976, 3.97, 10.156], [9.566, 3.117, 17.31], [6.959, 9.971, 17.924], [10.069, 6.66, 11.906], [4.938, 5.926, 16.419], [7.863, 9.255, 13.323], [9.404, 6.576, 17.029], [3.966, 4.796, 18.152]]}, "structure_after_r2SCAN": {"cell_angstrom": [10.5, 10.5, 29.0], "elements": "O O O O O O Si O O O O Si O Si O O O O O O Si Si O O O Si O O Si Si O O Si O O O Si Si O O O Si O Si O Si O O O O O Si Si Si O O Si Si O Si O Si O Si O O O Si O O O Si O Hf Hf O O Hf O Hf Hf O O Hf O O Hf O O O O O Hf Hf Hf O O O O O O Hf O Hf O O O Hf O Hf O Hf Hf Hf O O Hf O O O O O O Hf O O O O O O O O Hf O O O Hf Hf O O Hf Hf O O O O O Sm O Rb O Sm O O Rb Sm O O Sm Sm Sm O", "tags": "011100101001001010101011100101000010110010110100011001110010010011011101122211221122222221111111222122221222111221111121211112221121122121222111111111111111111111", "positions_angstrom": [[5.513, 0.102, 5.334], [9.513, 0.711, 9.577], [1.663, 2.846, 13.925], [6.153, 7.061, 10.24], [1.048, 9.253, 6.098], [4.401, 6.578, 8.222], [4.337, 3.322, 9.456], [0.268, 1.223, 5.293], [4.061, 3.669, 13.056], [9.171, 1.807, 7.279], [7.974, 6.078, 5.165], [3.249, 2.415, 13.705], [6.774, 4.021, 6.143], [9.333, 6.546, 7.907], [3.81, 1.952, 15.109], [2.059, 8.61, 8.411], [8.886, 8.95, 10.773], [5.366, 3.629, 8.225], [9.456, 6.745, 9.477], [2.837, 3.448, 8.785], [5.063, 7.674, 9.217], [8.251, 4.642, 5.944], [4.805, 4.323, 10.618], [7.536, 6.862, 12.635], [8.382, 6.914, 19.048], [6.03, 10.327, 8.348], [4.247, 4.987, 6.18], [6.85, 0.082, 9.751], [10.263, 1.562, 8.432], [2.352, 8.865, 9.949], [8.074, 7.434, 7.352], [4.642, 2.486, 5.926], [9.298, 1.867, 5.659], [9.106, 3.44, 5.222], [5.76, 8.706, 12.296], [2.879, 0.58, 5.833], [6.647, 9.325, 16.252], [0.392, 5.237, 11.964], [4.71, 0.629, 7.808], [7.489, 8.835, 5.238], [0.104, 2.57, 18.944], [4.408, 0.924, 6.218], [0.999, 8.305, 10.64], [3.034, 1.275, 11.034], [7.22, 0.104, 7.295], [5.14, 4.531, 12.231], [5.75, 8.758, 8.111], [9.016, 5.047, 7.333], [2.831, 7.26, 6.277], [1.804, 2.345, 10.892], [2.51, 10.388, 10.425], [1.318, 0.357, 6.214], [1.547, 7.996, 7.004], [1.511, 3.491, 9.78], [4.955, 6.139, 12.441], [1.076, 4.871, 10.482], [7.268, 7.373, 5.918], [4.265, 6.544, 6.6], [8.247, 0.692, 11.936], [5.257, 3.793, 6.612], [1.049, 0.831, 7.75], [6.113, 7.202, 11.924], [5.643, 7.14, 5.958], [7.098, 10.354, 5.683], [4.305, 1.85, 10.179], [3.828, 8.22, 10.155], [0.276, 7.023, 7.286], [8.343, 10.516, 10.497], [6.668, 4.163, 12.564], [0.197, 3.016, 8.962], [8.124, 0.929, 5.021], [9.974, 7.725, 10.696], [2.65, 2.179, 18.542], [-0.162, 1.936, 23.402], [-0.161, 7.191, 23.401], [5.091, 3.089, 23.824], [0.065, 10.339, 17.95], [1.561, 3.87, 18.373], [8.592, 8.34, 23.825], [8.59, 9.776, 22.297], [-0.365, 0.765, 19.636], [8.558, 10.079, 20.221], [1.584, 8.338, 23.827], [6.838, 7.192, 23.406], [6.838, 0.686, 21.816], [3.338, 0.686, 21.814], [1.589, 4.525, 22.304], [5.089, 8.34, 23.833], [8.589, 5.898, 23.774], [5.26, 1.741, 19.603], [3.332, 10.122, 18.011], [0.732, 7.67, 19.664], [4.804, 8.693, 18.351], [1.424, 8.797, 18.273], [6.854, 0.586, 19.556], [10.203, 1.334, 15.858], [6.842, 3.413, 22.009], [3.339, 5.938, 21.819], [-0.158, 5.929, 21.821], [5.077, 9.696, 20.091], [-0.16, 3.403, 22.012], [3.338, 7.188, 23.405], [5.086, 0.648, 23.771], [1.588, 9.773, 22.296], [9.755, 4.146, 12.383], [-0.161, 8.653, 22.002], [1.592, 5.896, 23.775], [5.09, 4.529, 22.3], [9.75, 10.033, 13.949], [3.512, 0.844, 19.681], [7.068, 5.79, 15.239], [5.088, 9.777, 22.301], [8.592, 4.527, 22.303], [6.957, 5.482, 19.529], [5.116, 4.744, 20.23], [1.183, 3.527, 16.436], [1.439, 4.856, 14.881], [8.252, 1.614, 18.656], [1.587, 3.085, 23.832], [1.59, 5.46, 12.976], [3.339, 3.411, 22.015], [0.146, 7.95, 16.915], [8.627, 4.619, 20.253], [3.573, 5.914, 19.663], [9.948, 5.552, 14.953], [8.588, 0.646, 23.769], [3.34, 8.66, 22.016], [-0.162, 0.679, 21.817], [-0.196, 5.114, 17.989], [8.167, 8.734, 16.023], [6.838, 5.939, 21.821], [6.374, 10.193, 14.958], [-0.297, 9.765, 15.889], [8.589, 3.088, 23.829], [5.087, 5.898, 23.774], [5.43, 6.813, 18.836], [6.839, 1.942, 23.398], [-0.41, 6.092, 19.746], [6.838, 8.66, 22.014], [1.587, 0.644, 23.768], [3.338, 1.938, 23.4], [8.151, 4.962, 13.835], [1.561, 10.279, 20.074], [7.168, 4.743, 17.71], [8.468, 3.196, 14.749], [3.313, 1.164, 12.61], [3.112, 7.587, 18.504], [9.849, 1.857, 13.654], [1.655, 9.757, 15.771], [3.388, 8.441, 13.922], [3.095, 5.698, 15.41], [2.17, 1.312, 16.426], [5.512, 8.103, 16.445], [1.642, 4.972, 20.116], [7.923, 3.951, 10.077], [9.089, 3.063, 17.135], [6.456, 9.98, 17.766], [10.076, 6.667, 11.888], [5.096, 5.71, 16.496], [7.66, 9.31, 13.371], [8.818, 6.57, 16.739], [3.383, 4.84, 18.056]]}, "notes_on_the_results": {"known_limit": "Where our DFT code holds a lanthanide's 4f shell in the core, it uses pslibrary's PAW files with an added f projector. That projector was set by agreement with VASP, so a repeat in VASP isn't wholly independent. "}, "run_times": ["melt and quench of 2 cells with the learned potential PET-MAD, 64 runs (162 atoms): 2,104 to 6,999 s each on 4 vCPUs (AMD EPYC, Intel Xeon).", "r²SCAN relaxation in our DFT code, 127 runs (162 atoms): 196 to 1,359 s each on 16 vCPUs (AMD EPYC, Intel Xeon).", "HSE06 single point in our DFT code, 4 runs (162 atoms): 490 to 1,117 s each on 16 vCPUs (AMD EPYC, Intel Xeon)."]}